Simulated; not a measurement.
{"formula": "Sc2Ni4ZnGa3", "space_group": "P-4m2", "property": "Bader charges", "method": {"name": "r²SCAN, with Bader's analysis of the density", "program": "our DFT code", "known_error": "In our tests on over 100 crystals, our DFT code's and VASP's mean charges of an element differed by 0.01 e in the median, and by about 0.3 e at most, in perchlorates, where our DFT code's match a calculation with all the electrons."}, "notes": ["Sites are numbered by element in the order of the structure's list, and are given only where an element's atoms differ by 0.05 e or more.", "A Bader charge is not an oxidation state: in a salt it's usually smaller, and in an alloy it also counts how the atoms share the space.", "Our own script averages the atoms' charges, and gives any maximum of the density on a bond between two like atoms of a non-metal or metalloid to those atoms.", "Electrons between the atoms, as in an electride, count as an atom's unless the density has a maximum there."], "values": {"mean_charges_e": {"Sc": 1.62, "Ni": -0.68, "Zn": -0.06, "Ga": -0.16}, "charges_of_unlike_sites_e": {"Ni1": -0.37, "Ni2": -0.37, "Ni3": -0.98, "Ga1": -0.04, "Ga2": -0.22}, "mean_basin_volumes_Å3": {"Sc": 11.4, "Ni": 15.5, "Zn": 13.9, "Ga": 16.0}}, "structure": {"cell": {"a": 3.682, "c": 10.831}, "sites": [["Sc", "2g", 0, 0.5, 0.2631], ["Ni", "1a", 0, 0, 0], ["Ni", "1b", 0.5, 0.5, 0], ["Ni", "2g", 0, 0.5, 0.6504], ["Zn", "1c", 0.5, 0.5, 0.5], ["Ga", "1d", 0, 0, 0.5], ["Ga", "2g", 0, 0.5, 0.8645]], "relaxed_in": "r²SCAN", "starting_structure": "a calculated one from the Alexandria database"}, "ground_state": {"method": "r²SCAN", "program": "our DFT code", "energy_above_hull_meV_per_atom": 83, "magnetic_order": "none"}, "run_times": {"this_property": ["Our DFT code, r²SCAN single point with Bader charges (10 atoms, 588 k-points): 87 s on 4 vCPUs (Intel Xeon)."]}}